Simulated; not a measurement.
{"formula": "Na2CuP2O7", "space_group": "C2/c", "property": "Bader charges", "method": {"name": "r²SCAN+U (U = 3 eV on Cu), with Bader's analysis of the density", "program": "our DFT code", "known_error": "In our tests on over 100 crystals, our DFT code's and VASP's mean charges of an element differed by 0.01 e in the median, and by about 0.3 e at most, in perchlorates, where our DFT code's match a calculation with all the electrons."}, "notes": ["Sites are numbered by element in the order of the structure's list, and are given only where an element's atoms differ by 0.05 e or more.", "A Bader charge is not an oxidation state: in a salt it's usually smaller, and in an alloy it also counts how the atoms share the space.", "Our own script averages the atoms' charges, and gives any maximum of the density on a bond between two like atoms of a non-metal or metalloid to those atoms.", "The remaining notes are on the crystal's structure and ground state.", "In our tests on ten oxides and oxychlorides of divalent Cu, the gap in r²SCAN with a U missed measured ones by 0.4 eV on average, and was from 1.0 too narrow to 0.4 too wide.", "r²SCAN+U can choose the wrong magnetic order, or give one to a crystal that really has none."], "caution": "The crystal's structure or ground state is in some doubt; see the notes after the results.", "values": {"mean_charges_e": {"Na": 0.9, "Cu": 1.28, "P": 3.87, "O": -1.54}, "charges_of_unlike_sites_e": {"O1": -1.61, "O2": -1.5, "O3": -1.52, "O4": -1.58}, "mean_basin_volumes_Å3": {"Na": 8.4, "Cu": 13.6, "P": 2.8, "O": 16.6}}, "structure": {"cell": {"a": 14.602, "b": 5.741, "c": 8.003, "beta": 114.71}, "sites": [["Na", "8f", 0.2293, 0.1394, 0.2984], ["Cu", "4a", 0, 0, 0], ["P", "8f", 0.1053, 0.3424, 0.8446], ["O", "4e", 0, 0.5174, 0.25], ["O", "8f", 0.1017, 0.2166, 0.0102], ["O", "8f", 0.1086, 0.1684, 0.7006], ["O", "8f", 0.1892, 0.4838, 0.3984]], "relaxed_in": "r²SCAN+U (U = 3 eV on Cu)", "starting_structure": "a measured one from the Crystallography Open Database"}, "ground_state": {"method": "r²SCAN+U", "program": "our DFT code", "energy_above_hull_meV_per_atom": 0, "magnetic_order": "antiferromagnetic"}, "notes_on_the_results": {"notes": ["The remaining notes are on the crystal's structure and ground state.", "In rougher runs, whose k-points may differ, another magnetic order has nearly the lowest one's energy, and a gap in r²SCAN+U that is about 0.3 eV narrower."]}, "run_times": {"this_property": ["Our DFT code, r²SCAN+U single point with Bader charges (24 atoms, 135 k-points, spin-polarised): 61 s on 16 vCPUs (AMD EPYC)."]}}